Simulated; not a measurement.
{"formula": "YNi4Sn12", "space_group": "Im-3", "property": "plasma frequency and Fermi velocity", "method": {"name": "r²SCAN", "program": "The DFT code and BoltzTraP2 26.3.1", "known_error": "In our tests on 28 metals, its plasma frequencies missed the measured ones by 13% in the median and were mostly too high, most of all in the magnets Fe and FeSn, at 1.7 and 2.6 times the measured."}, "notes": ["BoltzTraP2 interpolated the bands from 83 irreducible k-points. The sums over the Fermi surface are at 300 K, without spin–orbit coupling. The plasma frequency is Drude's, unscreened. All electrons are taken to have one mean free path λ, which isn't calculated. Correlations that make electrons heavier are left out.", "The remaining notes are on the crystal's structure and ground state.", "r²SCAN puts grey tin, the reference for Sn, about 0.1 eV per atom too far below white tin, the metal (against the real difference in Mehl et al., arXiv:2010.07168). So a metal's formation energy can be about 0.1 eV too high for each Sn atom, as our fit to measured intermetallics also finds, with a wide scatter. That changes its energy above the hull only where elemental Sn is a competing phase."], "structure": {"cell": {"a": 9.15}, "sites": [["Y", "2a", 0, 0, 0], ["Ni", "8c", 0.25, 0.25, 0.25], ["Sn", "24g", 0, 0.1668, 0.336]], "relaxed_in": "r²SCAN", "starting_structure": "a calculated one from the Alexandria database"}, "values": {"plasma_frequency_eV": 3.23, "rms_fermi_velocity_1e5_m_per_s": 5.29, "resistivity_times_mean_free_path_1e-16_ohm_m2": 26.2}, "ground_state": {"method": "r²SCAN", "program": "dft", "energy_above_hull_meV_per_atom": 64, "magnetic_order": "none"}, "notes_on_the_results": {"notes": ["On their own k-mesh, these sums have 0.32 states per eV and atom at the Fermi level."]}, "run_times": {"this_property": ["r²SCAN single point with band energies (17 atoms, 5×5×5 k-mesh, bands at 18 k-points): 34 s on 4 vCPUs (Intel Xeon).", "r²SCAN single point with band energies, 4 runs (17 atoms, 5×5×5 k-mesh): from 12 s (bands at 37 k-points) to 63 s (bands at 320 k-points) on 16 vCPUs, summing to 2.3 min.", "BoltzTraP2, band interpolation and Boltzmann transport, 3 runs (17 atoms, 9 bands): from 4 s (18 irreducible k-points) to 4 s (83 irreducible k-points) on 4 vCPUs (AMD EPYC), summing to 12 s.", "Together these used 40 vCPU-minutes."]}}